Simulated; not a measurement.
{"formula": "Sm2Tl", "space_group": "Pmmn", "property": "magnetic ground state among collinear orders", "method": {"name": "r²SCAN", "program": "our DFT code", "known_error": "On metals with no moment on V to Ni or in an f shell in our tests, it told rightly whether a magnet has a net moment or is an antiferromagnet in 4 of 7, gave moments to 7 of 18 that have no magnetic order, and made weak magnets' moments several times too large. Its competing phases and elements may have used one too. Put on one zero, their energies agreed within 0.13 meV per atom in nine of ten, but about one magnetic run in fifty ended in another state."}, "notes": ["The moments are spins alone, and a site's is that within a sphere whose radius is about 0.4 of its atom's shortest bond.", "A label such as Sm3 counts that element's sites, in the structure's order.", "The values with spin–orbit coupling rest on a further run, with no atom moved and the spins started along c. All the others leave it out. That run, and the one without it on the same k-points, are VASP's in r²SCAN, since our DFT code can't add it with our PAW files that hold 4f electrons in the core. VASP's hold them there too.", "The polarisation is averaged over about 0.1 eV.", "Sm is calculated as trivalent, with its 4f electrons held in the core, so their moment and levels are left out. Its PAW file is pslibrary's, regenerated with an added f projector that was set by agreement with VASP.", "The ground state's values with spin–orbit coupling are our DFT code's without it, plus the changes that VASP finds in r²SCAN, since our DFT code can't add it with our PAW files that hold 4f electrons in the core.", "r²SCAN can give a metal moments that are too large, or that the real one lacks, and can choose the wrong order."], "caution": "Some of these results are doubtful; see the notes after them.", "structure": {"origin_choice": 2, "cell": {"a": 5.53, "b": 6.84, "c": 9.436}, "sites": [["Sm", "2a", 0.25, 0.25, 0.0755], ["Sm", "2b", 0.25, 0.75, 0.4047], ["Sm", "4e", 0.25, 0.5156, 0.7395], ["Tl", "2a", 0.25, 0.25, 0.416], ["Tl", "2b", 0.25, 0.75, 0.0762]], "relaxed_in": "r²SCAN", "starting_structure": "a measured one from the Crystallography Open Database"}, "values": {"magnetic_order_without_4f_moments": "ferromagnetic", "kind_of_order_is_decided_in_this_method": false, "net_moment_without_4f_moments_μB_per_formula_unit": 0.95, "magnetisation_without_4f_moments_T": 0.12, "site_moments_without_4f_moments_μB": {"Sm3": 0.33, "Sm1": 0.16, "Sm2": 0.17, "Tl1": -0.05}, "spin_polarisation_at_fermi_level_percent_without_4f_moments": 38, "with_spin_orbit": {"sizes_of_spin_moments_without_4f_moments_μB": {"Sm": {"from": 0.16, "to": 0.33}}, "net_spin_moment_without_4f_moments_μB_per_formula_unit": 0.95}, "without_it_on_the_same_k_points": {"sizes_of_spin_moments_without_4f_moments_μB": {"Sm": {"from": 0.16, "to": 0.33}}, "net_spin_moment_without_4f_moments_μB_per_formula_unit": 0.94}, "list_of_orders": [{"order": "parallel spins", "energy_meV_per_magnetic_atom": 0}, {"order": "spins opposed in 2/7 of the Sm–Sm pairs at 5.49 Å (0.3 μB on only 3/4 of the Sm)", "energy_meV_per_magnetic_atom": 9.7}, {"order": "spins opposed in 2/3 of the Sm–Sm pairs at 5.49 Å (0.4 μB on only half of the Sm)", "energy_meV_per_magnetic_atom": 17.9}, {"order": "no moments", "energy_meV_per_magnetic_atom": 40}]}, "ground_state": {"method": "r²SCAN", "program": "our DFT code", "energy_above_hull_meV_per_atom": 3}, "notes_on_the_results": {"notes": ["By their coarse meshes of k-points, the list's energies can be several meV off.", "Its only moments lie outside the 4f shells of Sm. The real crystal's order would be set by the 4f moments, which are left out.", "The crystal's relaxation began in space group P6_3/mmc with 6 atoms in the primitive cell, and didn't keep that symmetry.", "The magnetic order is undecided, since the lowest states are too close to rank with confidence. One of them has opposed spins and no net moment, and the values are for another.", "This is the lowest state found from ten collinear starts. The list's distances and energies, per magnetic atom, are from rougher runs with fewer k-points, on the structure to which parallel spins first relaxed. With the two compared states relaxed and with the full k-points, the best other state lies 4.0 meV per magnetic atom higher. The atoms that count as magnetic here are 3/4 of the Sm.", "Parallel spins gain 16.4 meV per magnetic atom by a distortion that changes the crystal's symmetry, to which an opposed order led, and the comparison allows for that."]}}